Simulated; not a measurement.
{"formula": "Ca4Ag", "space_group": "I-42d", "property": "Bader charges", "method": {"name": "r²SCAN, with Bader's analysis of the density", "program": "our DFT code", "known_error": "In our tests on over 100 crystals, our DFT code's and VASP's mean charges of an element differed by 0.01 e in the median, and by about 0.3 e at most, in perchlorates, where our DFT code's match a calculation with all the electrons."}, "notes": ["A Bader charge is not an oxidation state: in a salt it's usually smaller, and in an alloy it also counts how the atoms share the space.", "Our own script averages the atoms' charges, and gives any maximum of the density on a bond between two like atoms of a non-metal or metalloid to those atoms.", "Electrons between the atoms, as in an electride, count as an atom's unless the density has a maximum there."], "caution": "The crystal's structure or ground state is in some doubt; see the notes after the results.", "values": {"mean_charges_e": {"Ca": 0.91, "Ag": -2.89}, "mean_basin_volumes_Å3": {"Ca": 27.1, "Ag": 65.3}, "electrons_outside_the_atoms_per_formula_unit": 0.74}, "structure": {"cell": {"a": 9.598, "c": 8.16}, "sites": [["Ca", "16e", 0.0354, 0.1996, 0.3389], ["Ag", "4a", 0, 0, 0]], "relaxed_in": "r²SCAN", "starting_structure": "a calculated one from the Alexandria database"}, "ground_state": {"method": "r²SCAN", "program": "our DFT code", "energy_above_hull_meV_per_atom": 51, "magnetic_order": "none"}, "notes_on_the_results": {"notes": ["The density has maxima away from the nuclei, whose 0.74 electrons per formula unit belong to no atom.", "The basins leave out 8% of the cell, where the density is under 0.001 electrons per bohr³ or belongs to no atom.", "The remaining notes are on the crystal's structure and ground state.", "Another structure of this formula, one from Alexandria in space group P-1, lies 9 meV per atom below the crystal."]}, "run_times": {"this_property": ["Our DFT code, r²SCAN single point with Bader charges (10 atoms, 256 k-points): 46 s on 4 vCPUs (Intel Xeon)."]}}